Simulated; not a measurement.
{"formula": "Sr3Au4Al2", "space_group": "C2/m", "property": "electric field gradients and quadrupole couplings", "method": {"name": "r²SCAN", "program": "dft", "known_error": "These runs use's own PAW data, which differ from the ground state's."}, "notes": ["The gradients are for atoms at rest. Vzz is the tensor's principal value of largest size. A coupling is the size of eQVzz/h, for the isotope's tabulated quadrupole moment Q (Stone, IAEA, INDC(NDS)-0833, 2021). A site's number counts its element's sites in the structure's order.", "Spin–orbit coupling is left out, which can move the gradients at and beside Au. In our tests it moved some heavy elements' by next to nothing, and Bi's in Bi₂Se₃ by over half."], "caution": "Some of these results are doubtful; see the notes after them.", "structure": {"cell": {"a": 11.662, "b": 4.6, "c": 9.052, "beta": 112.3}, "sites": [["Sr", "2a", 0, 0, 0], ["Sr", "4i", 0.3754, 0, 0.3049], ["Au", "4i", 0.1104, 0, 0.4142], ["Au", "4i", 0.2794, 0, 0.9183], ["Al", "4i", 0.3255, 0, 0.6584]], "relaxed_in": "r²SCAN", "starting_structure": "a calculated one from the Alexandria database"}, "values": {"sites": {"Sr1": {"Vzz_1e21_V_per_m2": -2.98, "asymmetry": 0.59, "isotope": "87Sr", "quadrupole_coupling_size_MHz": 21.9, "highest_NQR_line_MHz": 3.55}, "Sr2": {"Vzz_1e21_V_per_m2": -1.55, "asymmetry": 0.6, "isotope": "87Sr", "quadrupole_coupling_size_MHz": 11.5, "highest_NQR_line_MHz": 1.85}, "Au1": {"Vzz_1e21_V_per_m2": -25.2, "asymmetry": 0.55, "Vzz_axis": "along b", "isotope": "197Au", "quadrupole_coupling_size_MHz": 334, "highest_NQR_line_MHz": 175}, "Au2": {"Vzz_1e21_V_per_m2": 31.9, "asymmetry": 0.75, "Vzz_axis": "at 84° to its shortest bond (to Al)", "isotope": "197Au", "quadrupole_coupling_size_MHz": 422, "highest_NQR_line_MHz": 230}, "Al": {"Vzz_1e21_V_per_m2": 1.77, "asymmetry": 0.45, "isotope": "27Al", "quadrupole_coupling_size_MHz": 6.26, "highest_NQR_line_MHz": 1.81}}}, "ground_state": {"method": "r²SCAN", "program": "dft", "energy_above_hull_meV_per_atom": 23, "magnetic_order": "none"}, "notes_on_the_results": {"notes": ["By Löwdin's projections in the DFT code, Au1's d orbitals hold 9.63 electrons, and dxy + dx²−y² − (dxz + dyz)/2 − dz² is +0.05, with z along the axis of Vzz; Au2's d orbitals hold 9.68 electrons, and dxy + dx²−y² − (dxz + dyz)/2 − dz² is −0.02, with z along the axis of Vzz. These counts move charge from anions to cations, so they compare only between sites with like neighbours, and to about 0.03 electron. A positive imbalance makes Vzz more positive, but uneven p orbitals, which aren't counted, often outweigh it.", "The gradient at Au1 and Au2 is less sure than the known error says. Those of linear gold(I) were 11 to 38% too small, and those of square-planar gold(III) up to 1.9 mm/s off, most of all where the measured one is near zero.", "At Sr1, Sr2 and Al, a coarser mesh of k-points may change the gradient by up to a quarter, or by 0.04 × 10²¹ V/m² where it is small."]}, "run_times": {"this_property": ["r²SCAN single point with electric field gradients (9 atoms, 1,944 k-points): 56 s on 16 vCPUs (Intel Xeon).", "r²SCAN single point with electric field gradients on a coarser k-mesh as a check (9 atoms, 864 k-points): 88 s on 4 vCPUs (Intel Xeon).", "r²SCAN single point (9 atoms, 480 k-points): 15 s on 16 vCPUs (AMD EPYC).", "Together these used 25 vCPU-minutes."]}}